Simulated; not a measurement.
{"series": "Nb on Mo in 2H-MoS₂", "what_changes": "the dopant's concentration, and with it the shape of its ordered array", "about": "These values are gathered from the members' own records, and the series may have further members that aren't given here. A pair of members is compared in the methods that have both. The methods disagree on it if two put it in opposite orders, each by more than any stated margin, and it's otherwise too close to tell if one is within that margin. Signs are counted likewise. A percentage is null where the mean size is within the margin. Agreement between methods doesn't show that they're right.", "quantities": [{"quantity": "free electrons for each dopant, with holes negative", "methods_and_checks": ["Plane-wave PAW calculations in VASP 6.6.1 (our patched build) of ordered supercells with the undoped lattice, on r²SCAN's structures (with rVV10 in a layered host), with no spin–orbit coupling. Our own script unfolds their bands onto the host's."], "members": [{"member": "2% of the Mo sites (3.7×10²⁰ cm⁻³)", "note": "In TASK the undoped host has a valley further into the gap than the edge that is followed.", "r²SCAN": -1.0, "TASK": -1.0, "LAK": -1.0}, {"member": "3.12% of the Mo sites (5.8×10²⁰ cm⁻³)", "note": "In TASK the undoped host has a valley further into the gap than the edge that is followed.", "HSE06": -1.0, "r²SCAN": -1.0, "TASK": -1.0, "LAK": -1.0}, {"member": "4.17% of the Mo sites (7.7×10²⁰ cm⁻³)", "note": "In TASK the undoped host has a valley further into the gap than the edge that is followed.", "HSE06": -1.0, "r²SCAN": -1.0, "TASK": -1.0, "LAK": -1.0}, {"member": "12.5% of the Mo sites (2.3×10²¹ cm⁻³)", "note": "In TASK the undoped host has a valley further into the gap than the edge that is followed.", "HSE06": -1.0, "r²SCAN": -1.0, "TASK": -1.0, "LAK": -1.0}], "agreement": {"margin": 0.15, "all methods": {"on_each_member's_sign": {"agree": 4, "disagree": 0}, "on_each_pair's_order": {"agree": 0, "disagree": 0, "too_close_to_tell": 6}}, "TASK against r²SCAN": {"on_each_member's_sign": {"agree": 4, "disagree": 0}, "on_each_pair's_order": {"agree": 0, "disagree": 0, "too_close_to_tell": 6}, "mean_difference": 0.0, "mean_absolute_difference_as_percent_of_the_mean_size": 0.0, "mean_absolute_difference_in_changes_between_members_as_percent_of_their_mean_size": null}, "LAK against r²SCAN": {"on_each_member's_sign": {"agree": 4, "disagree": 0}, "on_each_pair's_order": {"agree": 0, "disagree": 0, "too_close_to_tell": 6}, "mean_difference": 0.0, "mean_absolute_difference_as_percent_of_the_mean_size": 0.0, "mean_absolute_difference_in_changes_between_members_as_percent_of_their_mean_size": null}, "HSE06 against r²SCAN": {"on_each_member's_sign": {"agree": 3, "disagree": 0}, "on_each_pair's_order": {"agree": 0, "disagree": 0, "too_close_to_tell": 3}, "mean_difference": 0.0, "mean_absolute_difference_as_percent_of_the_mean_size": 0.0, "mean_absolute_difference_in_changes_between_members_as_percent_of_their_mean_size": null}}}, {"quantity": "the change in the gap between the host's band edges, at the undoped lattice, in eV", "methods_and_checks": ["Plane-wave PAW calculations in VASP 6.6.1 (our patched build) of ordered supercells with the undoped lattice, on r²SCAN's structures (with rVV10 in a layered host), with no spin–orbit coupling. Our own script unfolds their bands onto the host's. None of these functionals has the carriers' dynamical screening, which narrows a real doped crystal's gap, and only the hybrid has part of their exchange. The gap's narrowing by carriers missed our check: for Si in β-Ga₂O₃ and Zn in GaAs, HSE06 gave only about 12% of that inferred from measurements, and the meta-GGAs about 5%. It missed our check on the differences between one host's dopants. The array's shape matters. For 147 dopants in two shapes of cell, scaled to one concentration, r²SCAN's change of gap differed by a median of 0.012 eV (28% of it), and for one in ten by over 0.04 eV, or more than its own size. The edges are the host's own, at Γ and at 0.53 of the way from Γ to K, and each is the mean of any states that the dopant splits, at one k-point of the cell. Its own states, a split-off one or another valley may lie further into the gap."], "members": [{"member": "2% of the Mo sites (3.7×10²⁰ cm⁻³)", "note": "In TASK the undoped host has a valley further into the gap than the edge that is followed.", "r²SCAN": -0.024, "TASK": -0.031, "LAK": -0.026}, {"member": "3.12% of the Mo sites (5.8×10²⁰ cm⁻³)", "note": "In TASK the undoped host has a valley further into the gap than the edge that is followed.", "HSE06": -0.089, "r²SCAN": -0.033, "TASK": -0.043, "LAK": -0.037}, {"member": "4.17% of the Mo sites (7.7×10²⁰ cm⁻³)", "note": "In TASK the undoped host has a valley further into the gap than the edge that is followed.", "HSE06": -0.108, "r²SCAN": -0.042, "TASK": -0.056, "LAK": -0.047}, {"member": "12.5% of the Mo sites (2.3×10²¹ cm⁻³)", "note": "In TASK the undoped host has a valley further into the gap than the edge that is followed.", "HSE06": -0.215, "r²SCAN": -0.129, "TASK": -0.162, "LAK": -0.14}], "agreement": {"margin": 0.01, "all methods": {"on_each_member's_sign": {"agree": 4, "disagree": 0}, "on_each_pair's_order": {"agree": 4, "disagree": 0, "too_close_to_tell": 2}}, "TASK against r²SCAN": {"on_each_member's_sign": {"agree": 4, "disagree": 0}, "on_each_pair's_order": {"agree": 4, "disagree": 0, "too_close_to_tell": 2}, "mean_difference": -0.016, "mean_absolute_difference_as_percent_of_the_mean_size": 28.1, "mean_absolute_difference_in_changes_between_members_as_percent_of_their_mean_size": 25.3}, "LAK against r²SCAN": {"on_each_member's_sign": {"agree": 4, "disagree": 0}, "on_each_pair's_order": {"agree": 4, "disagree": 0, "too_close_to_tell": 2}, "mean_difference": -0.0055, "mean_absolute_difference_as_percent_of_the_mean_size": 9.6, "mean_absolute_difference_in_changes_between_members_as_percent_of_their_mean_size": 8.6}, "HSE06 against r²SCAN": {"on_each_member's_sign": {"agree": 3, "disagree": 0}, "on_each_pair's_order": {"agree": 2, "disagree": 0, "too_close_to_tell": 1}, "mean_difference": -0.0693, "mean_absolute_difference_as_percent_of_the_mean_size": 102.0, "mean_absolute_difference_in_changes_between_members_as_percent_of_their_mean_size": 31.2}}}, {"quantity": "the change in the gap once the lattice is free, in eV", "methods_and_checks": ["Plane-wave PAW calculations in VASP 6.6.1 (our patched build) of ordered supercells with the undoped lattice, on r²SCAN's structures (with rVV10 in a layered host), with no spin–orbit coupling. Our own script unfolds their bands onto the host's. None of these functionals has the carriers' dynamical screening, which narrows a real doped crystal's gap, and only the hybrid has part of their exchange. The gap's narrowing by carriers missed our check: for Si in β-Ga₂O₃ and Zn in GaAs, HSE06 gave only about 12% of that inferred from measurements, and the meta-GGAs about 5%. It missed our check on the differences between one host's dopants. The array's shape matters. For 147 dopants in two shapes of cell, scaled to one concentration, r²SCAN's change of gap differed by a median of 0.012 eV (28% of it), and for one in ten by over 0.04 eV, or more than its own size. The edges are the host's own, at Γ and at 0.53 of the way from Γ to K, and each is the mean of any states that the dopant splits, at one k-point of the cell. Its own states, a split-off one or another valley may lie further into the gap. To that is added the undoped host's change of gap, in r²SCAN+rVV10, under the strain that would free the doped cell."], "members": [{"member": "2% of the Mo sites (3.7×10²⁰ cm⁻³)", "note": "In TASK the undoped host has a valley further into the gap than the edge that is followed.", "r²SCAN": -0.052, "TASK": -0.059, "LAK": -0.054}, {"member": "3.12% of the Mo sites (5.8×10²⁰ cm⁻³)", "note": "In TASK the undoped host has a valley further into the gap than the edge that is followed.", "HSE06": -0.131, "r²SCAN": -0.075, "TASK": -0.085, "LAK": -0.078}, {"member": "4.17% of the Mo sites (7.7×10²⁰ cm⁻³)", "note": "In TASK the undoped host has a valley further into the gap than the edge that is followed.", "HSE06": -0.159, "r²SCAN": -0.094, "TASK": -0.107, "LAK": -0.098}, {"member": "12.5% of the Mo sites (2.3×10²¹ cm⁻³)", "note": "In TASK the undoped host has a valley further into the gap than the edge that is followed.", "HSE06": -0.31, "r²SCAN": -0.224, "TASK": -0.256, "LAK": -0.235}], "agreement": {"margin": 0.01, "all methods": {"on_each_member's_sign": {"agree": 4, "disagree": 0}, "on_each_pair's_order": {"agree": 6, "disagree": 0}}, "TASK against r²SCAN": {"on_each_member's_sign": {"agree": 4, "disagree": 0}, "on_each_pair's_order": {"agree": 6, "disagree": 0}, "mean_difference": -0.0155, "mean_absolute_difference_as_percent_of_the_mean_size": 13.9, "mean_absolute_difference_in_changes_between_members_as_percent_of_their_mean_size": 14.6}, "LAK against r²SCAN": {"on_each_member's_sign": {"agree": 4, "disagree": 0}, "on_each_pair's_order": {"agree": 6, "disagree": 0}, "mean_difference": -0.005, "mean_absolute_difference_as_percent_of_the_mean_size": 4.5, "mean_absolute_difference_in_changes_between_members_as_percent_of_their_mean_size": 5.2}, "HSE06 against r²SCAN": {"on_each_member's_sign": {"agree": 3, "disagree": 0}, "on_each_pair's_order": {"agree": 3, "disagree": 0}, "mean_difference": -0.069, "mean_absolute_difference_as_percent_of_the_mean_size": 52.7, "mean_absolute_difference_in_changes_between_members_as_percent_of_their_mean_size": 20.1}}}, {"quantity": "the Fermi level's depth into the valence band, in eV", "methods_and_checks": ["Plane-wave PAW calculations in VASP 6.6.1 (our patched build) of ordered supercells with the undoped lattice, on r²SCAN's structures (with rVV10 in a layered host), with no spin–orbit coupling. Our own script unfolds their bands onto the host's. The rise of the absorption edge, or of the Fermi level over the valence edge, missed our check: for 10 donors in oxides and GaN, HSE06's was always above the measured one, by a median of 0.24 eV, or 82%, and the meta-GGAs' by 0.23 to 0.29 eV. It had the right order in 39 of the 41 pairs of one lab's samples that differ by over 0.05 eV. Between two shapes of cell, for 120 donors and acceptors in r²SCAN, the dopant's effect on the Fermi level differed by a median of 0.006 eV (2% of its depth), and for one in ten by over 0.04 eV (9%). Its effect on the mass differed by under 4% of the mass for nine in ten. "], "members": [{"member": "2% of the Mo sites (3.7×10²⁰ cm⁻³)", "note": "In TASK the undoped host has a valley further into the gap than the edge that is followed.", "r²SCAN": 0.224, "TASK": 0.233, "LAK": 0.225}, {"member": "3.12% of the Mo sites (5.8×10²⁰ cm⁻³)", "note": "In TASK the undoped host has a valley further into the gap than the edge that is followed.", "HSE06": 0.325, "r²SCAN": 0.296, "TASK": 0.307, "LAK": 0.298}, {"member": "4.17% of the Mo sites (7.7×10²⁰ cm⁻³)", "note": "In TASK the undoped host has a valley further into the gap than the edge that is followed.", "HSE06": 0.397, "r²SCAN": 0.358, "TASK": 0.372, "LAK": 0.36}, {"member": "12.5% of the Mo sites (2.3×10²¹ cm⁻³)", "note": "In TASK the undoped host has a valley further into the gap than the edge that is followed."}], "agreement": {"margin": 0.03, "all methods": {"on_each_member's_sign": {"agree": 3, "disagree": 0}, "on_each_pair's_order": {"agree": 3, "disagree": 0}}, "TASK against r²SCAN": {"on_each_member's_sign": {"agree": 3, "disagree": 0}, "on_each_pair's_order": {"agree": 3, "disagree": 0}, "mean_difference": 0.0113, "mean_absolute_difference_as_percent_of_the_mean_size": 3.9, "mean_absolute_difference_in_changes_between_members_as_percent_of_their_mean_size": 3.7}, "LAK against r²SCAN": {"on_each_member's_sign": {"agree": 3, "disagree": 0}, "on_each_pair's_order": {"agree": 3, "disagree": 0}, "mean_difference": 0.00167, "mean_absolute_difference_as_percent_of_the_mean_size": 0.6, "mean_absolute_difference_in_changes_between_members_as_percent_of_their_mean_size": 0.7}, "HSE06 against r²SCAN": {"on_each_member's_sign": {"agree": 2, "disagree": 0}, "on_each_pair's_order": {"agree": 1, "disagree": 0}, "mean_difference": 0.034, "mean_absolute_difference_as_percent_of_the_mean_size": 10.4, "mean_absolute_difference_in_changes_between_members_as_percent_of_their_mean_size": 16.1}}}, {"quantity": "the holes' optical mass, in free electron masses", "methods_and_checks": ["Plane-wave PAW calculations in VASP 6.6.1 (our patched build) of ordered supercells with the undoped lattice, on r²SCAN's structures (with rVV10 in a layered host), with no spin–orbit coupling. Our own script unfolds their bands onto the host's. The masses missed our check against measured plasma energies: for 10 pairs of host and dopant, HSE06's median error was 32%, and the meta-GGAs' 19 to 34%. In HSE06, Mo in In₂O₃ got no mass, and counts as a miss. P in Ge was within 1%, Sn in In₂O₃ about 10% too light, C in GaAs 45% too heavy, and Nb in SrTiO₃ 65% too light. Two labs' masses for Al in ZnO themselves differ by a factor of 1.8. Between two shapes of cell, for 120 donors and acceptors in r²SCAN, the dopant's effect on the Fermi level differed by a median of 0.006 eV (2% of its depth), and for one in ten by over 0.04 eV (9%). Its effect on the mass differed by under 4% of the mass for nine in ten."], "members": [{"member": "2% of the Mo sites (3.7×10²⁰ cm⁻³)", "note": "In TASK the undoped host has a valley further into the gap than the edge that is followed.", "r²SCAN": 0.791, "TASK": 0.756, "LAK": 0.787}, {"member": "3.12% of the Mo sites (5.8×10²⁰ cm⁻³)", "note": "In TASK the undoped host has a valley further into the gap than the edge that is followed.", "HSE06": 0.749, "r²SCAN": 0.835, "TASK": 0.799, "LAK": 0.827}, {"member": "4.17% of the Mo sites (7.7×10²⁰ cm⁻³)", "note": "In TASK the undoped host has a valley further into the gap than the edge that is followed.", "HSE06": 0.778, "r²SCAN": 0.865, "TASK": 0.83, "LAK": 0.861}, {"member": "12.5% of the Mo sites (2.3×10²¹ cm⁻³)", "note": "In TASK the undoped host has a valley further into the gap than the edge that is followed.", "HSE06": 0.826, "r²SCAN": 0.927, "TASK": 0.897, "LAK": 0.93}], "agreement": {"margin": 0.07, "all methods": {"on_each_member's_sign": {"agree": 4, "disagree": 0}, "on_each_pair's_order": {"agree": 3, "disagree": 0, "too_close_to_tell": 3}}, "TASK against r²SCAN": {"on_each_member's_sign": {"agree": 4, "disagree": 0}, "on_each_pair's_order": {"agree": 3, "disagree": 0, "too_close_to_tell": 3}, "mean_difference": -0.034, "mean_absolute_difference_as_percent_of_the_mean_size": 4.0, "mean_absolute_difference_in_changes_between_members_as_percent_of_their_mean_size": 4.1}, "LAK against r²SCAN": {"on_each_member's_sign": {"agree": 4, "disagree": 0}, "on_each_pair's_order": {"agree": 3, "disagree": 0, "too_close_to_tell": 3}, "mean_difference": -0.00325, "mean_absolute_difference_as_percent_of_the_mean_size": 0.6, "mean_absolute_difference_in_changes_between_members_as_percent_of_their_mean_size": 7.5}, "HSE06 against r²SCAN": {"on_each_member's_sign": {"agree": 3, "disagree": 0}, "on_each_pair's_order": {"agree": 1, "disagree": 0, "too_close_to_tell": 2}, "mean_difference": -0.0913, "mean_absolute_difference_as_percent_of_the_mean_size": 10.4, "mean_absolute_difference_in_changes_between_members_as_percent_of_their_mean_size": null}}}, {"quantity": "the holes' optical mass over that of the undoped host's rigid bands with as many, less one, in %", "methods_and_checks": ["Plane-wave PAW calculations in VASP 6.6.1 (our patched build) of ordered supercells with the undoped lattice, on r²SCAN's structures (with rVV10 in a layered host), with no spin–orbit coupling. Our own script unfolds their bands onto the host's. Between two shapes of cell, for 120 donors and acceptors in r²SCAN, the dopant's effect on the Fermi level differed by a median of 0.006 eV (2% of its depth), and for one in ten by over 0.04 eV (9%). Its effect on the mass differed by under 4% of the mass for nine in ten."], "members": [{"member": "2% of the Mo sites (3.7×10²⁰ cm⁻³)", "note": "In TASK the undoped host has a valley further into the gap than the edge that is followed.", "r²SCAN": 2.0, "TASK": 2.0, "LAK": 2.0}, {"member": "3.12% of the Mo sites (5.8×10²⁰ cm⁻³)", "note": "In TASK the undoped host has a valley further into the gap than the edge that is followed.", "HSE06": -2.0, "r²SCAN": 2.0, "TASK": 2.0, "LAK": 2.0}, {"member": "4.17% of the Mo sites (7.7×10²⁰ cm⁻³)", "note": "In TASK the undoped host has a valley further into the gap than the edge that is followed.", "HSE06": -1.0, "r²SCAN": 3.0, "TASK": 3.0, "LAK": 3.0}, {"member": "12.5% of the Mo sites (2.3×10²¹ cm⁻³)", "note": "In TASK the undoped host has a valley further into the gap than the edge that is followed.", "HSE06": -6.0, "r²SCAN": -4.0, "TASK": -4.0, "LAK": -4.0}], "agreement": {"margin": 8.0, "all methods": {"on_each_member's_sign": {"agree": 0, "disagree": 0, "too_close_to_tell": 4}, "on_each_pair's_order": {"agree": 0, "disagree": 0, "too_close_to_tell": 6}}, "TASK against r²SCAN": {"on_each_member's_sign": {"agree": 0, "disagree": 0, "too_close_to_tell": 4}, "on_each_pair's_order": {"agree": 0, "disagree": 0, "too_close_to_tell": 6}, "mean_difference": 0.0, "mean_absolute_difference_as_percent_of_the_mean_size": null, "mean_absolute_difference_in_changes_between_members_as_percent_of_their_mean_size": null}, "LAK against r²SCAN": {"on_each_member's_sign": {"agree": 0, "disagree": 0, "too_close_to_tell": 4}, "on_each_pair's_order": {"agree": 0, "disagree": 0, "too_close_to_tell": 6}, "mean_difference": 0.0, "mean_absolute_difference_as_percent_of_the_mean_size": null, "mean_absolute_difference_in_changes_between_members_as_percent_of_their_mean_size": null}, "HSE06 against r²SCAN": {"on_each_member's_sign": {"agree": 0, "disagree": 0, "too_close_to_tell": 3}, "on_each_pair's_order": {"agree": 0, "disagree": 0, "too_close_to_tell": 3}, "mean_difference": -3.33, "mean_absolute_difference_as_percent_of_the_mean_size": null, "mean_absolute_difference_in_changes_between_members_as_percent_of_their_mean_size": null}}}, {"quantity": "the lattice's mean linear strain over the dopants' density, in Å³", "methods_and_checks": ["r²SCAN+rVV10 in VASP 6.6.1 (our patched build): the stress of an ordered supercell, relaxed at the undoped lattice, over the host's stiffness. Against measured lattices, for 17 dopants in Si, Ge, diamond, GaAs, GaSb and two oxides, the median error in the strain over the dopants' density was 0.25 Å³, or 9%, with every sign right, which passed our check. In those oxides, Nb's in SrTiO₃ was 1% too large, and Sn's in In₂O₃ 37% too small. It has no layered host."], "members": [{"member": "2% of the Mo sites (3.7×10²⁰ cm⁻³)", "note": "In TASK the undoped host has a valley further into the gap than the edge that is followed.", "r²SCAN+rVV10": -1.18}, {"member": "3.12% of the Mo sites (5.8×10²⁰ cm⁻³)", "note": "In TASK the undoped host has a valley further into the gap than the edge that is followed.", "r²SCAN+rVV10": -1.02}, {"member": "4.17% of the Mo sites (7.7×10²⁰ cm⁻³)", "note": "In TASK the undoped host has a valley further into the gap than the edge that is followed.", "r²SCAN+rVV10": -0.77}, {"member": "12.5% of the Mo sites (2.3×10²¹ cm⁻³)", "note": "In TASK the undoped host has a valley further into the gap than the edge that is followed.", "r²SCAN+rVV10": 0.37}]}, {"quantity": "the strain across c over the dopants' density, in Å³", "methods_and_checks": ["r²SCAN+rVV10 in VASP 6.6.1 (our patched build): the stress of an ordered supercell, relaxed at the undoped lattice, over the host's stiffness. Against measured lattices, for 17 dopants in Si, Ge, diamond, GaAs, GaSb and two oxides, the median error in the strain over the dopants' density was 0.25 Å³, or 9%, with every sign right, which passed our check. In those oxides, Nb's in SrTiO₃ was 1% too large, and Sn's in In₂O₃ 37% too small. It has no layered host."], "members": [{"member": "2% of the Mo sites (3.7×10²⁰ cm⁻³)", "note": "In TASK the undoped host has a valley further into the gap than the edge that is followed.", "r²SCAN+rVV10": 4.5}, {"member": "3.12% of the Mo sites (5.8×10²⁰ cm⁻³)", "note": "In TASK the undoped host has a valley further into the gap than the edge that is followed.", "r²SCAN+rVV10": 4.48}, {"member": "4.17% of the Mo sites (7.7×10²⁰ cm⁻³)", "note": "In TASK the undoped host has a valley further into the gap than the edge that is followed.", "r²SCAN+rVV10": 4.4}, {"member": "12.5% of the Mo sites (2.3×10²¹ cm⁻³)", "note": "In TASK the undoped host has a valley further into the gap than the edge that is followed.", "r²SCAN+rVV10": 3.76}]}, {"quantity": "the strain along c over the dopants' density, in Å³", "methods_and_checks": ["r²SCAN+rVV10 in VASP 6.6.1 (our patched build): the stress of an ordered supercell, relaxed at the undoped lattice, over the host's stiffness. Against measured lattices, for 17 dopants in Si, Ge, diamond, GaAs, GaSb and two oxides, the median error in the strain over the dopants' density was 0.25 Å³, or 9%, with every sign right, which passed our check. In those oxides, Nb's in SrTiO₃ was 1% too large, and Sn's in In₂O₃ 37% too small. It has no layered host."], "members": [{"member": "2% of the Mo sites (3.7×10²⁰ cm⁻³)", "note": "In TASK the undoped host has a valley further into the gap than the edge that is followed.", "r²SCAN+rVV10": -12.56}, {"member": "3.12% of the Mo sites (5.8×10²⁰ cm⁻³)", "note": "In TASK the undoped host has a valley further into the gap than the edge that is followed.", "r²SCAN+rVV10": -12.03}, {"member": "4.17% of the Mo sites (7.7×10²⁰ cm⁻³)", "note": "In TASK the undoped host has a valley further into the gap than the edge that is followed.", "r²SCAN+rVV10": -11.1}, {"member": "12.5% of the Mo sites (2.3×10²¹ cm⁻³)", "note": "In TASK the undoped host has a valley further into the gap than the edge that is followed.", "r²SCAN+rVV10": -6.4}]}]}